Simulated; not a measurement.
{"material": "amorphous SiO₂/largely crystalline HfO₂ with an oxide layer of 50% Tm and 50% Y", "family": "dipole layers between amorphous silica and largely crystalline hafnia", "design": {"dopant": "Y", "codopant": "Tm", "share": 50}, "added_cations_1e14_per_cm2": {"Tm": 3.63, "Y": 3.63}, "method": "Learned potentials made this structure. NEP89 quenched the two films, and PET-MAD relaxed them, and then, with every mass set to 25 u, melted the middle of the stack at 5000 K, held it at 3200 K for 4.5 ps, cooled it to 1400 K in 9 ps and then to 100 K, and relaxed it. r²SCAN in our DFT code at 500 eV (PAW, Γ point, dipole correction) then relaxed it for up to 12 steps, towards 0.12 eV/Å. Atoms tagged 0 stayed where the potentials put them, and those tagged 2 moved as one body. The undoped stacks' and crystalline oxides' values were calculated beforehand in our DFT code, with the same PAW files. A threshold shift is the vacuum step of a blank, which is the same stack with a layer of HfO₂, less this stack's. The learned potential is poor for open 4f shells, so it melted Lu in place of Tm, and only the DFT relaxation tells the two apart. There Tm is trivalent, with its 4f electrons held in the core, so their levels are left out of the gap.", "check_against_measurements": "This method missed its check: for six elements, differences between mean shifts were 0.32 V off, where 0.25 was allowed and predicting no change gives 0.44. That supports a large change's direction, and not its size. The other quantities are unchecked. No measured shift was compared for Tm. Measured with Y alone, in other stacks: −0.14 V for 0.1 nm of its oxide, and −0.22 V for 0.7 nm (Zheng et al., IEEE Transactions on Electron Devices, 2022).", "limits": "There is no silicon channel, gate metal or fixed charge, and the layer was put at the interface by hand. The potentials have no explicit long-range electrostatics. PET-MAD's energies favour large dipoles more than r²SCAN's do, so it probably exaggerates differences between layers. The slab's free faces can set its gap. The melt's height is fixed by an assumed volume for each oxide, which the added thickness mostly repeats.", "note": "This is one small glass. Its step scatters from glass to glass by 0.6 to 1.2 V, depending on the layer, so only the mean of many is a prediction. A state's shares are as our DFT code divides it among the atoms, and another division would give other shares.", "caution": "Some of these results are doubtful; see the notes after them.", "zero_of_the_shifts": "The blank only adds HfO₂ to HfO₂, which should shift nothing, yet its vacuum step lies 0.26 ± 0.05 V from that of the stack with no layer, for an unknown cause. So the zero of these shifts is unsure by about that much, and those from the blank were mostly more negative than the measured ones.", "threshold_shift_of_all_cells_V": {"mean": -0.305, "standard_error": 0.077, "cells": 127, "mean_from_the_stack_with_no_layer": -0.043}, "r2SCAN": {"vacuum_step_hafnia_less_silica_eV": -0.304, "slab_gap_eV": 3.793, "highest_filled_state_shares": {"O": 0.93, "Si": 0.0, "Hf": 0.03, "Y": 0.02, "Tm": 0.03}, "lowest_empty_state_shares": {"O": 0.55, "Si": 0.43, "Hf": 0.0, "Y": 0.01, "Tm": 0.0}, "threshold_shift_V": -0.986, "largest_force_left_eV_per_angstrom": 0.113, "dopants": {"Tm": {"effective_coordination_number": 5.43, "oxygen_bond_angstrom": 2.219, "share_of_its_oxygens_on_Si": 0.26, "share_of_its_oxygens_on_Hf": 0.58}, "Y": {"effective_coordination_number": 5.43, "oxygen_bond_angstrom": 2.279, "share_of_its_oxygens_on_Si": 0.42, "share_of_its_oxygens_on_Hf": 0.47}}, "Si_O_Si_bridges": 43, "oxygens_on_one_Si": 9, "O_O_bonds": 0}, "structure_from_the_learned_potentials": {"cell_angstrom": [10.5, 10.5, 29.0], "elements": "O O O Si O Si Si Si Si O O O Si O O Si O O Si O Si O O Si O Si O Si O Si O O O O O Si O O Si O Si O O O O O O Si O O O O O O O Si O Si Si Si Si O Si O O O O O Si O O O O Hf O Hf Hf O O O O O O O O O Hf Hf O O O Hf O Hf O O O O Hf O Hf O O O Hf O Hf Hf O O O O Hf Hf Hf O Hf Hf O Hf O O O Hf Hf Hf O O O Hf O Hf O O O O O O O O Hf O O O Y Tm Tm Tm O O O O O O O O O Y O O Tm Y Y O", "tags": "10100111100101111100001100001000111111010101001000010001111010110101010022122122122221112121112222212211211121221221111211112212122111212111122211111111111111111111", "positions_angstrom": [[3.147, 5.119, 10.129], [8.64, 5.703, 7.536], [2.271, 9.803, 9.117], [5.654, 4.928, 6.726], [6.681, 10.021, 8.836], [5.975, 0.954, 9.128], [0.86, 4.148, 12.097], [3.617, 5.156, 11.718], [1.728, 4.84, 9.315], [6.353, 4.644, 8.173], [8.553, 8.902, 7.418], [1.26, 2.566, 12.293], [1.719, 0.686, 8.517], [5.361, 0.597, 12.861], [9.798, 7.539, 11.948], [9.332, 0.319, 11.048], [4.732, 0.638, 10.133], [8.493, 6.522, 18.915], [2.967, 1.622, 5.948], [2.766, 3.223, 5.637], [8.082, 9.222, 8.915], [2.188, 3.916, 8.006], [8.059, 7.929, 9.856], [1.529, 1.269, 11.421], [8.873, 7.211, 5.389], [7.969, 4.474, 8.383], [9.904, 9.843, 5.377], [2.728, 4.519, 6.591], [9.091, 1.896, 11.18], [0.227, 0.651, 5.918], [0.451, 7.987, 6.758], [4.494, 1.259, 5.455], [7.189, 3.336, 12.179], [9.204, 10.252, 9.544], [8.287, 4.226, 9.944], [2.399, 8.262, 9.38], [1.484, 1.598, 9.824], [7.272, 7.486, 12.363], [8.563, 2.838, 5.995], [0.356, 0.102, 11.619], [8.208, 5.837, 5.965], [6.907, 1.986, 9.914], [2.876, 1.287, 7.542], [2.853, 0.534, 11.952], [8.455, 3.114, 7.609], [5.592, 3.574, 5.861], [2.217, 4.997, 12.574], [9.53, 8.482, 6.204], [0.432, 0.506, 7.534], [6.58, 5.996, 5.918], [1.726, 0.815, 5.256], [2.799, 7.829, 13.602], [4.114, 5.325, 6.852], [0.811, 6.047, 8.545], [7.326, 1.817, 5.58], [8.386, 8.078, 11.438], [4.423, 8.996, 11.693], [4.423, 0.126, 11.666], [4.278, 7.884, 12.895], [1.43, 6.865, 7.293], [6.052, 3.968, 13.148], [1.761, 5.754, 6.142], [7.858, 2.906, 10.818], [0.734, 4.292, 10.45], [8.563, 4.352, 5.309], [4.402, 6.502, 12.082], [5.712, 1.647, 7.693], [2.0, 7.719, 10.747], [5.797, 2.002, 6.122], [8.366, 9.77, 11.872], [2.737, 7.598, 7.923], [9.898, 2.016, 5.614], [8.114, 3.063, 21.931], [9.588, 10.062, 23.315], [5.248, 8.198, 14.144], [9.59, 3.062, 23.315], [1.751, 8.312, 22.212], [1.6, 1.325, 20.112], [0.384, 4.81, 23.683], [2.864, 6.562, 21.928], [3.891, 10.346, 16.189], [5.585, 6.564, 21.734], [8.443, 1.313, 23.744], [3.192, 4.812, 23.742], [8.112, 6.565, 21.932], [2.991, 7.73, 16.573], [3.186, 4.166, 17.055], [10.202, 3.905, 16.584], [0.383, 8.312, 23.686], [6.987, 1.293, 20.046], [5.584, 10.062, 21.734], [0.777, 10.047, 19.517], [4.025, 5.358, 15.626], [2.778, 7.412, 18.521], [0.337, 3.061, 21.727], [5.632, 1.311, 23.691], [2.866, 3.062, 21.927], [8.443, 8.314, 23.744], [4.338, 3.061, 23.318], [4.398, 1.473, 19.282], [7.001, 1.313, 22.219], [3.19, 1.313, 23.741], [3.292, 5.529, 18.548], [6.197, 10.01, 18.206], [7.003, 4.813, 22.218], [5.474, 3.746, 17.749], [6.476, 6.661, 19.283], [8.13, 10.074, 19.163], [0.335, 10.061, 21.728], [0.903, 4.862, 20.074], [0.335, 6.562, 21.729], [8.444, 4.814, 23.743], [4.919, 9.94, 19.67], [6.999, 8.313, 22.221], [1.753, 4.81, 22.212], [3.634, 2.433, 16.227], [9.971, 0.213, 16.21], [2.274, 6.532, 15.181], [9.636, 8.779, 19.685], [4.335, 10.061, 23.318], [6.599, 4.774, 20.082], [9.465, 3.729, 18.376], [0.972, 10.448, 17.475], [10.328, 6.694, 19.68], [1.752, 1.312, 22.212], [9.588, 6.562, 23.315], [0.431, 7.068, 14.611], [5.632, 4.811, 23.688], [8.13, 7.868, 14.966], [4.336, 6.56, 23.318], [5.587, 3.061, 21.734], [5.824, 2.888, 19.521], [8.722, 9.53, 17.275], [6.952, 8.5, 20.138], [3.19, 8.312, 23.74], [1.527, 8.074, 20.093], [0.383, 1.313, 23.683], [6.527, 6.803, 17.251], [9.767, 2.144, 15.906], [9.668, 0.919, 19.297], [0.353, 2.963, 19.555], [2.863, 10.062, 21.928], [8.112, 10.063, 21.931], [5.631, 8.312, 23.693], [6.243, 4.918, 15.972], [8.917, 7.278, 16.835], [4.96, 1.222, 14.945], [2.892, 1.005, 17.622], [1.478, 4.819, 16.009], [3.02, 9.707, 18.955], [4.689, 4.021, 12.198], [6.517, 10.393, 15.396], [0.565, 6.949, 17.875], [4.709, 7.862, 19.066], [10.424, 9.979, 14.511], [8.785, 5.207, 15.918], [10.084, 4.568, 12.898], [5.304, 8.811, 16.446], [6.682, 5.312, 13.792], [5.849, 3.117, 14.506], [7.08, 9.24, 13.78], [0.812, 8.628, 13.082], [8.791, 6.148, 13.696], [1.546, 2.996, 17.905]]}, "structure_after_r2SCAN": {"cell_angstrom": [10.5, 10.5, 29.0], "elements": "O O O Si O Si Si Si Si O O O Si O O Si O O Si O Si O O Si O Si O Si O Si O O O O O Si O O Si O Si O O O O O O Si O O O O O O O Si O Si Si Si Si O Si O O O O O Si O O O O Hf O Hf Hf O O O O O O O O O Hf Hf O O O Hf O Hf O O O O Hf O Hf O O O Hf O Hf Hf O O O O Hf Hf Hf O Hf Hf O Hf O O O Hf Hf Hf O O O Hf O Hf O O O O O O O O Hf O O O Y Tm Tm Tm O O O O O O O O O Y O O Tm Y Y O", "tags": "10100111100101111100001100001000111111010101001000010001111010110101010022122122122221112121112222212211211121221221111211112212122111212111122211111111111111111111", "positions_angstrom": [[3.056, 5.096, 10.126], [8.64, 5.703, 7.536], [2.267, 9.805, 9.121], [5.654, 4.928, 6.726], [6.681, 10.021, 8.836], [5.946, 0.938, 9.112], [0.697, 4.13, 12.054], [3.461, 5.128, 11.71], [1.667, 4.826, 9.299], [6.353, 4.644, 8.173], [8.553, 8.902, 7.418], [1.144, 2.569, 12.291], [1.719, 0.686, 8.517], [5.365, 0.423, 12.708], [9.634, 7.457, 11.925], [9.291, 0.294, 11.039], [4.658, 0.614, 10.038], [7.903, 6.239, 18.817], [2.967, 1.622, 5.948], [2.766, 3.223, 5.637], [8.082, 9.222, 8.915], [2.188, 3.916, 8.006], [8.013, 7.89, 9.786], [1.472, 1.28, 11.425], [8.873, 7.211, 5.389], [7.969, 4.474, 8.383], [9.904, 9.843, 5.377], [2.728, 4.519, 6.591], [9.012, 1.864, 11.199], [0.227, 0.651, 5.918], [0.451, 7.987, 6.758], [4.494, 1.259, 5.455], [7.059, 3.328, 12.141], [9.219, 10.246, 9.523], [8.255, 4.203, 9.947], [2.359, 8.256, 9.386], [1.435, 1.587, 9.824], [7.089, 7.484, 12.266], [8.563, 2.838, 5.995], [0.307, 0.103, 11.664], [8.208, 5.837, 5.965], [6.852, 1.971, 9.914], [2.876, 1.287, 7.542], [2.852, 0.662, 11.958], [8.455, 3.114, 7.609], [5.592, 3.574, 5.861], [2.045, 5.002, 12.58], [9.53, 8.482, 6.204], [0.432, 0.506, 7.534], [6.58, 5.996, 5.918], [1.726, 0.815, 5.256], [2.498, 7.827, 13.463], [4.114, 5.325, 6.852], [0.811, 6.047, 8.545], [7.326, 1.817, 5.58], [8.255, 8.028, 11.38], [4.121, 8.953, 11.494], [4.336, 0.071, 11.55], [3.988, 7.91, 12.777], [1.43, 6.865, 7.293], [5.831, 3.855, 13.063], [1.761, 5.754, 6.142], [7.799, 2.888, 10.817], [0.651, 4.257, 10.407], [8.563, 4.352, 5.309], [4.223, 6.472, 12.088], [5.712, 1.647, 7.693], [1.796, 7.646, 10.661], [5.797, 2.002, 6.122], [8.284, 9.724, 11.768], [2.737, 7.598, 7.923], [9.898, 2.016, 5.614], [7.464, 2.826, 21.724], [8.937, 9.825, 23.108], [4.993, 8.311, 13.955], [8.939, 2.825, 23.109], [1.1, 8.075, 22.005], [0.972, 1.064, 19.894], [-0.267, 4.573, 23.476], [2.213, 6.325, 21.721], [3.515, 10.117, 15.921], [4.934, 6.327, 21.527], [7.792, 1.076, 23.537], [2.541, 4.575, 23.535], [7.462, 6.328, 21.725], [2.578, 7.446, 16.342], [2.785, 3.92, 16.797], [9.821, 3.739, 16.384], [-0.268, 8.076, 23.479], [6.363, 1.091, 19.853], [4.933, 9.825, 21.528], [0.177, 9.805, 19.245], [3.687, 5.118, 15.401], [2.2, 7.141, 18.266], [-0.313, 2.824, 21.521], [4.981, 1.075, 23.484], [2.215, 2.825, 21.72], [7.793, 8.077, 23.537], [3.687, 2.824, 23.111], [3.751, 1.238, 19.017], [6.35, 1.076, 22.012], [2.54, 1.076, 23.534], [2.804, 5.29, 18.307], [5.574, 9.792, 18.078], [6.352, 4.576, 22.011], [4.925, 3.487, 17.521], [5.854, 6.417, 19.141], [7.504, 9.833, 19.064], [-0.316, 9.824, 21.522], [0.417, 4.638, 19.892], [-0.315, 6.326, 21.522], [7.794, 4.578, 23.536], [4.226, 9.697, 19.468], [6.348, 8.077, 22.014], [1.102, 4.574, 22.005], [3.122, 2.19, 15.9], [9.135, 0.093, 16.121], [1.973, 6.273, 14.874], [9.054, 8.52, 19.491], [3.684, 9.825, 23.112], [5.952, 4.52, 19.88], [9.018, 3.554, 18.153], [0.296, 10.237, 17.156], [9.755, 6.452, 19.512], [1.101, 1.076, 22.005], [8.938, 6.326, 23.108], [0.117, 6.956, 14.496], [4.982, 4.575, 23.481], [7.651, 7.625, 14.918], [3.685, 6.324, 23.111], [4.936, 2.824, 21.527], [5.171, 2.634, 19.332], [8.051, 9.261, 17.198], [6.351, 8.238, 19.955], [2.54, 8.075, 23.533], [0.947, 7.84, 19.882], [-0.268, 1.076, 23.476], [5.986, 6.61, 17.122], [9.258, 2.022, 15.706], [9.049, 0.668, 18.99], [-0.132, 2.771, 19.332], [2.212, 9.826, 21.721], [7.461, 9.826, 21.724], [4.98, 8.075, 23.486], [5.88, 4.729, 15.867], [8.4, 7.074, 16.79], [4.648, 1.048, 14.766], [2.305, 0.73, 17.266], [1.109, 4.624, 15.738], [2.359, 9.474, 18.643], [4.49, 3.934, 12.102], [6.316, 10.373, 15.351], [0.018, 6.689, 17.702], [4.083, 7.641, 18.95], [9.387, 9.792, 14.376], [8.396, 5.049, 15.768], [9.884, 4.514, 12.807], [4.974, 8.62, 16.241], [6.35, 5.225, 13.721], [5.596, 2.947, 14.372], [7.021, 9.249, 13.736], [0.42, 8.616, 13.204], [8.465, 6.03, 13.62], [1.076, 2.799, 17.668]]}, "notes_on_the_results": {"known_limit": "Where our DFT code holds a lanthanide's 4f shell in the core, it uses pslibrary's PAW files with an added f projector. That projector was set by agreement with VASP, so a repeat in VASP isn't wholly independent. "}, "run_times": ["melt and quench of 2 cells with the learned potential PET-MAD, 64 runs (164 atoms): 2,358 to 5,002 s each on 4 vCPUs (AMD EPYC, Intel Xeon).", "r²SCAN relaxation in our DFT code, 128 runs (164 atoms): 153 to 1,364 s each on 16 vCPUs (AMD EPYC, Intel Xeon).", "HSE06 single point in our DFT code, 4 runs (164 atoms): 832 to 1,126 s each on 16 vCPUs (AMD EPYC, Intel Xeon)."]}